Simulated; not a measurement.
{"material": "amorphous Al₂O₃", "defect": "Al vacancy", "method": "These results are calculated by density functional theory, in the hybrid HSE06 unless a key names another functional. The film is modelled by 6 periodic cells, with no surface, which were chosen from 8 for a low energy and a wide gap. First the learned potential PET-MAD-S 1.6 quenched them from the melt at about 60 K/ps, with springs to keep hot anions from pairing. r²SCAN then aged each by keeping whichever of over 100 local disturbances lowered it, and r²SCAN+rVV10 relaxed it to zero stress. Plain r²SCAN then relaxed its atoms once more. Each site is a random Al atom of a cell. The film only relaxes about the defect, and isn't melted or annealed with it. The search can move the defect by a bond or more, and to another place at each charge. Our plane-wave PAW DFT code relaxed each charge at fixed volume and spin, first in r²SCAN (500 eV) from distorted starts and from the neighbouring charges' structures, and then in HSE06 (450 eV) from the best of those, at the k-point (¼, ¼, ¼), with Γ too for the band edges. Spin–orbit coupling and zero-point motion are left out. Charged cells have Kumagai and Oba's correction, and vertical levels that of Gake et al., both in our own code, with the film's dielectric constants from perturbation theory in r²SCAN, at Γ in one to three of its cells.", "known_error": "In our tests, mostly on vacancies, H and main-group guests in oxides and nitrides, a site's thermodynamic level in HSE06 moved by 0.05 eV in VASP at the same structures (root mean square), by 0.2 in a cell four times as large, and by 0.2 with 60% more starts, which moved a mean of six sites by 0.1. Most hardly moved, and a few by 1 eV or more. Those starts moved HSE06's vertical levels by 0.4 eV, and formation energies in both HSE06 and r²SCAN by 0.2, apart from two sites in Si₃N₄. Where we compared them, HSE06's gaps of such cells lay from about 1.5 eV under measured ones (SiO₂ and AlN) to about 1 over (Nb₂O₅), so whether a level near an edge is in a real film's gap isn't settled.", "check_against_measurements": "In HSE06, eleven vertical levels in amorphous oxides were 0.9 eV from measured absorption, photoemission and detrapping energies (root mean square), which misses our bar of 0.6, though an absorption also has the attraction that these leave out. The error in a change was 1.2 eV, against 2.1 for predicting none. HSE06's thermodynamic levels in two silicate glasses failed against redox potentials in melts: under 80% of pairs were in order, and changes were worse than predicting none. A melt compensates each charge and these cells don't, and the errors follow the defect's charge, by about 1 eV for each unit.", "definitions": "A level is the Fermi level at which two relaxed charges are equal in energy, whatever barrier lies between them. A vertical level keeps the atoms of its first charge, and has no attraction between electron and hole. Each method's edges are its own highest filled and lowest empty levels of the same cell with nothing added. They can be tail states, and they and the film's own traps can lie on the miscoordinated atoms that a fast quench leaves. U is the level at which a charge gains an electron less that at which it loses one. It is given only at sites where every carrier is on or beside the defect, so its mean needn't be the difference of the mean levels. A carrier counts as spread if under about half of it lies in a sphere of 15 atoms' volume. So small a cell can't hold a shallow, hydrogen-like state. A state with no unpaired electron is spin-restricted. Each method has its own state of each charge, which is the lowest that it found, except that one with a spread carrier has to be 0.7 eV lower to count, and one with a carrier trapped elsewhere 0.5 eV. Charges that weren't tried can be lower, as the film itself can trap further carriers. A bond is any contact within 0.45 Å of the covalent radii's sum that no third atom bridges at over 80°. Formation energies have the Fermi level at the method's own valence edge, and exchange atoms with fcc Al. They leave out what the glass itself gained, where undoing the defect shows a gain. An atom's spin or share is that in its Voronoi cell.", "charges_tried": ["−1", "−2", "−3"], "site": "4 of 6", "place_angstrom": [0.56, 6.94, 4.16], "bonds_of_the_Al_that_was_there_in_r2scan": "O at 1.76, O at 1.78, O at 1.79, O at 1.80 Å", "the_host_cells_atoms_by_number_of_bonds_in_r2scan": {"Al": {"4": 21, "5": 19, "6": 4}, "O": {"2": 3, "3": 55, "4": 8}}, "structure_before_relaxing_made_from_the_r2scan_host": {"lattice_angstrom": [[10.424, -0.027, -0.093], [-0.027, 10.313, 0.183], [-0.093, 0.183, 10.787]], "positions_angstrom": {"Al1": [9.85, 7.89, 7.23], "Al2": [8.38, 10.27, 3.46], "Al3": [8.18, 6.14, 5.24], "Al4": [0.93, 5.05, 7.98], "Al5": [5.69, 5.9, 3.45], "Al6": [1.79, 2.8, 6.66], "Al7": [2.08, 7.62, 9.2], "Al8": [0.08, 8.21, 1.06], "Al9": [9.79, 3.28, 1.02], "Al10": [8.71, 2.98, 4.95], "Al11": [10.12, 2.55, 9.22], "Al12": [8.47, 6.77, 2.45], "Al13": [10.08, 0.54, 0.66], "Al14": [3.24, 4.98, 10.33], "Al15": [7.33, 9.26, 1.21], "Al16": [2.07, 2.69, 1.3], "Al17": [3.7, 8.1, 3.71], "Al18": [0.57, 10.31, 8.27], "Al19": [4.55, 8.71, 7.82], "Al20": [1.11, 3.77, 4.0], "Al21": [7.0, 4.53, 1.14], "Al22": [7.27, 2.22, 7.83], "Al23": [3.09, 0.66, 7.78], "Al24": [1.94, 8.87, 6.0], "Al25": [5.42, 0.74, 9.89], "Al26": [2.8, 9.81, 0.2], "Al27": [8.32, 0.25, 6.35], "Al28": [4.83, 7.76, 10.85], "Al29": [5.78, 5.76, 9.36], "Al30": [1.36, 9.85, 2.83], "Al31": [8.49, 5.01, 8.98], "Al32": [4.83, 2.98, 2.82], "Al33": [5.96, 4.3, 5.68], "Al34": [7.58, 2.14, 2.01], "Al35": [8.29, 9.9, 9.42], "Al36": [4.92, 10.07, 2.38], "Al37": [0.58, 5.84, 0.12], "Al38": [6.44, 8.54, 5.09], "Al39": [7.16, 7.53, 7.83], "Al40": [3.32, 6.19, 6.44], "Al41": [2.79, 5.4, 2.52], "Al42": [4.75, 3.17, 8.2], "Al43": [2.83, 1.24, 3.98], "O44": [5.56, 4.17, 3.92], "O45": [1.97, 10.01, 4.57], "O46": [4.52, 1.31, 3.33], "O47": [7.72, 4.46, 5.35], "O48": [6.88, 5.97, 2.14], "O49": [10.33, 3.52, 5.09], "O50": [4.58, 10.24, 8.76], "O51": [5.96, 8.41, 6.79], "O52": [3.22, 9.2, 2.4], "O53": [8.24, 1.85, 3.64], "O54": [3.39, 2.39, 7.51], "O55": [9.81, 0.73, 9.14], "O56": [4.82, 5.53, 5.99], "O57": [9.09, 9.28, 0.43], "O58": [5.7, 8.5, 1.32], "O59": [8.51, 8.28, 8.72], "O60": [3.24, 8.37, 10.4], "O61": [0.69, 3.5, 2.28], "O62": [7.19, 5.14, 10.3], "O63": [3.4, 7.29, 7.88], "O64": [0.7, 7.7, 10.39], "O65": [2.95, 3.34, 10.73], "O66": [8.33, 1.98, 6.3], "O67": [3.35, 9.64, 6.79], "O68": [8.52, 3.22, 8.68], "O69": [0.81, 8.07, 2.81], "O70": [9.85, 5.92, 7.98], "O71": [3.28, 3.71, 2.51], "O72": [7.43, 0.41, 7.87], "O73": [9.67, 6.57, 1.18], "O74": [8.33, 7.39, 6.39], "O75": [7.07, 5.76, 8.03], "O76": [0.75, 3.31, 8.11], "O77": [4.43, 4.73, 8.86], "O78": [4.77, 5.8, 0.14], "O79": [2.07, 4.93, 6.65], "O80": [6.86, 10.19, 10.44], "O81": [9.73, 9.74, 6.96], "O82": [2.08, 0.24, 9.22], "O83": [9.32, 6.28, 3.92], "O84": [8.41, 3.87, 1.92], "O85": [2.13, 5.55, 0.95], "O86": [8.74, 1.76, 0.73], "O87": [8.11, 8.49, 2.66], "O88": [1.13, 9.77, 0.95], "O89": [5.97, 3.09, 6.9], "O90": [7.7, 9.79, 5.05], "O91": [1.84, 5.76, 9.33], "O92": [1.09, 8.53, 7.98], "O93": [2.3, 2.68, 4.87], "O94": [6.9, 0.36, 2.12], "O95": [0.58, 2.12, 0.19], "O96": [2.08, 1.26, 2.37], "O97": [9.89, 4.59, 10.34], "O98": [0.5, 7.74, 5.73], "O99": [5.18, 9.02, 3.98], "O100": [2.96, 7.53, 5.2], "O101": [1.43, 1.04, 6.93], "O102": [5.89, 2.27, 9.2], "O103": [5.72, 7.63, 9.23], "O104": [1.58, 5.5, 3.81], "O105": [10.02, 0.15, 2.51], "O106": [4.37, 0.39, 0.47], "O107": [6.69, 6.85, 4.54], "O108": [6.06, 3.04, 1.57], "O109": [4.11, 6.49, 2.99]}}, "gap_in_hse06_ev": 5.44, "gap_in_r2scan_ev": 4.34, "levels": [{"charges": "−1/−2", "above_valence_edge_in_hse06_ev": 2.03, "below_conduction_edge_in_hse06_ev": 3.4, "above_valence_edge_in_r2scan_ev": 0.96}, {"charges": "−2/−3", "above_valence_edge_in_hse06_ev": 2.54, "below_conduction_edge_in_hse06_ev": 2.9, "above_valence_edge_in_r2scan_ev": 1.76}], "vertical_levels": [{"from_charge": "−2", "to_charge": "−3", "above_valence_edge_in_hse06_ev": 4.64, "below_conduction_edge_in_hse06_ev": 0.8}, {"from_charge": "−3", "to_charge": "−2", "above_valence_edge_in_hse06_ev": 1.0, "below_conduction_edge_in_hse06_ev": 4.44}], "u_by_charge_in_hse06_ev": {"−2": 0.51}, "states_in_hse06": [{"charge": "−1", "unpaired_electrons": 0, "carriers": "on or beside the defect", "lowest_of_the_charges_tried_at_fermi_levels": "below 2.03 eV", "formation_energy_in_r2scan_ev": 12.06, "correction_included_in_hse06_ev": 0.35, "Al_atoms_that_moved_over_1.2_angstrom_and_may_have_moved_the_defect": 1, "new_bonds_between_anions": ["O92–O98 at 1.46 Å"], "other_minima": [{"uncorrected_energy_over_this_in_hse06_ev": 0.58, "unpaired_electrons": 2, "carriers": "some trapped elsewhere in the film"}], "unpaired_electrons_tried_in_either_method": [0, 2], "starts": {"HSE06": 3, "r²SCAN": 28}, "largest_force_ev_per_angstrom": 0.01, "relaxed_positions_of_atoms_that_moved_over_0.15_angstrom": {"Al1": [9.61, 7.82, 7.54], "Al7": [2.24, 7.58, 9.26], "Al8": [0.14, 8.29, 0.9], "Al11": [10.05, 2.65, 9.32], "Al12": [9.53, 7.24, 2.82], "Al17": [3.73, 8.05, 3.53], "Al21": [7.15, 4.6, 1.22], "Al24": [2.24, 8.94, 5.82], "Al40": [2.93, 5.79, 5.56], "Al41": [2.88, 5.29, 2.49], "O48": [6.76, 6.03, 2.0], "O49": [10.39, 3.31, 5.15], "O56": [4.56, 5.39, 5.84], "O59": [8.38, 8.25, 8.83], "O63": [3.36, 7.52, 7.95], "O67": [3.46, 9.8, 6.68], "O69": [0.6, 8.24, 2.68], "O71": [3.43, 3.63, 2.34], "O79": [1.89, 4.81, 6.6], "O81": [9.61, 9.69, 7.15], "O82": [2.05, 0.09, 9.16], "O83": [9.54, 6.24, 4.17], "O87": [8.26, 8.55, 2.78], "O92": [0.93, 8.38, 8.09], "O98": [0.92, 8.0, 6.67], "O100": [2.9, 7.54, 5.01], "O104": [2.08, 5.23, 4.04], "O105": [10.02, 0.31, 2.48]}}, {"charge": "−2", "unpaired_electrons": 1, "carriers": "on or beside the defect", "lowest_of_the_charges_tried_at_fermi_levels": "above 2.03 eV and below 2.54 eV", "formation_energy_in_r2scan_ev": 13.02, "correction_included_in_hse06_ev": 1.1, "atoms_with_most_spin": [{"atom": "O98", "spin": 0.65, "from_where_the_vacancy_was_made_angstrom": 2.3, "bonds": "Al at 1.79, Al at 1.86 Å"}, {"atom": "O92", "spin": 0.32, "from_where_the_vacancy_was_made_angstrom": 4.4, "bonds": "Al at 1.83, Al at 1.84, Al at 1.87 Å"}], "unpaired_electrons_tried_in_either_method": [1], "starts": {"HSE06": 3, "r²SCAN": 14}, "largest_force_ev_per_angstrom": 0.013, "relaxed_positions_of_atoms_that_moved_over_0.15_angstrom": {"Al1": [9.74, 7.91, 7.42], "Al12": [9.51, 7.22, 2.84], "Al17": [3.74, 8.05, 3.56], "Al21": [7.15, 4.59, 1.21], "Al24": [2.09, 8.86, 5.84], "Al40": [2.92, 5.8, 5.59], "Al41": [2.89, 5.28, 2.52], "O48": [6.76, 6.0, 2.02], "O49": [10.36, 3.32, 5.13], "O56": [4.55, 5.37, 5.85], "O63": [3.33, 7.46, 7.95], "O69": [0.58, 8.22, 2.7], "O71": [3.42, 3.61, 2.37], "O79": [1.89, 4.78, 6.61], "O81": [9.63, 9.77, 7.07], "O83": [9.5, 6.19, 4.16], "O87": [8.25, 8.54, 2.79], "O92": [0.91, 8.56, 8.24], "O98": [0.71, 7.81, 6.28], "O100": [2.96, 7.54, 5.03], "O104": [2.07, 5.23, 4.06], "O105": [10.01, 0.3, 2.47]}}, {"charge": "−3", "unpaired_electrons": 0, "lowest_of_the_charges_tried_at_fermi_levels": "above 2.54 eV", "formation_energy_in_r2scan_ev": 14.78, "correction_included_in_hse06_ev": 2.23, "unpaired_electrons_tried_in_either_method": [0], "starts": {"HSE06": 2, "r²SCAN": 10}, "largest_force_ev_per_angstrom": 0.021, "relaxed_positions_of_atoms_that_moved_over_0.15_angstrom": {"Al11": [10.06, 2.66, 9.35], "Al12": [9.51, 7.2, 2.85], "Al17": [3.77, 8.05, 3.58], "Al19": [4.43, 8.71, 7.71], "Al21": [7.14, 4.58, 1.19], "Al24": [1.99, 8.79, 5.82], "Al40": [2.88, 5.83, 5.61], "Al41": [2.9, 5.27, 2.53], "O48": [6.74, 5.98, 2.0], "O49": [10.34, 3.32, 5.13], "O56": [4.52, 5.35, 5.86], "O63": [3.31, 7.43, 7.98], "O64": [0.84, 7.58, 10.49], "O69": [0.57, 8.2, 2.69], "O70": [9.77, 5.84, 8.09], "O71": [3.43, 3.6, 2.39], "O79": [1.88, 4.75, 6.61], "O83": [9.43, 6.07, 4.07], "O87": [8.25, 8.53, 2.79], "O92": [0.87, 8.66, 8.39], "O98": [0.64, 7.76, 6.07], "O100": [3.02, 7.54, 5.05], "O104": [2.06, 5.24, 4.07]}}]}